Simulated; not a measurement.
{"property": "formation energy and charge levels of a defect in a 2D semiconductor or insulator", "host": "monolayer WSe₂ (2H)", "formula": "WSe2", "defect": "an adatom of S", "symbol": "S_ad", "series": ["Adatoms on monolayer WSe₂, with what is put in changing", "Monolayers with S as an adatom, with the host changing"], "method": "Plane-wave PAW DFT in our DFT code, on a free-standing monolayer that repeats only in its plane, with no symmetry and no vibrations. r²SCAN+rVV10 made 82 rough relaxations in a cell of 48 sites at one k-point, from different sites, remade bonds, random moves and net spins, and from the lowest neutral shapes among 120 relaxations in the learned potential PET-MAD and in another. r²SCAN+rVV10 relaxed the lowest few at each charge in the main cell of 108 sites at Γ, and HSE06, which has no dispersion here, relaxed the lowest few of those, and each charge's shape at the next. r²SCAN+rVV10 also tried HSE06's lowest. rev-vdW-DF2 relaxed only r²SCAN+rVV10's lowest, or failing that HSE06's. Each of these three functionals has its own lattice, which is held. Forces were brought under 0.025 eV/Å. The charges from −2 to +2 were tried. The screened hybrid is a single point on HSE06's structure. It is r²SCAN with a share of exact exchange that follows the sheet's calculated screening, from 6% at short range to 100% at long range. Spin–orbit coupling is only in the values that name it, which are single points with any moment along the normal. Each listed charge's lowest state in the main cell was tested by our DFT code's search for lower electronic states. A charged cell is corrected to a lone defect by our own form of the dielectric-slab correction (after Komsa and others, Phys. Rev. X 4, 031044), with r²SCAN+rVV10's static polarisabilities and the far atoms' potentials.", "lab_check_and_known_error": "This kind missed its lab check for levels, sites and ionisation energies, and passed it for the type of doping. The levels were measured by tunnelling in Mo and W dichalcogenides on substrates, while these sheets are free, and are themselves uncertain by 0.1 to 0.35 eV. With spin–orbit shifts added, HSE06's one-electron levels missed 21 measured depths by 0.30 eV on average (14% of the gap, against a mark of 10%), mostly by being shallower, and ordered 87% of clearly different pairs rightly. Its charge transition levels missed 12 by 0.29 eV (15%), the screened hybrid's by 0.27 (14%), and both ordered only 55% rightly. HSE06 had the measured type of doping in 24 of 26 cases, and the site, shape or spin in 10 of 14, some of them measured on thicker crystals, and two hosts' ionisation energies missed by 3% on average. Before doubtful measurements were set aside those were 25 of 29, 10 of 15 and, for three hosts, 6%. No formation energy was checked against a measurement. In r²SCAN+rVV10, and mostly in Mo and W dichalcogenides, a cell about twice as large moved formation energies and levels by 0.02 eV on average (under 1% of the mean energy or gap), though a shallow carrier's can move by 0.2. In that functional VASP repeated 49 formation energies to 0.02 eV on average (0.7% of their mean size), and 99 levels to under 0.01 eV (0.3% of the gap). In 59 cases from across this kind, a search with three times the starts found an HSE06 state that was over 0.1 eV lower (4% of a typical gap) at 10 of 195 charges, by up to 0.85 eV, though at none in a Mo or W dichalcogenide.", "definitions": "A defect counts as named while its guests stay near their sites and no other atom leaves its own by most of a bond. Other defects of the same atoms, such as swaps, weren't searched in full. Charge transition levels are thermodynamic, between the lowest shapes and spins found at each charge, and include the weakly screened energy of charging a sheet in vacuum. Of the band gaps, only the screened hybrid's and G₀W₀'s have that energy too, so a level just beyond another method's edge (a negative depth) can be inside a free sheet's gap. The screened hybrid's depths can be a few tenths of an eV too large, as its gap is mostly wider than G₀W₀'s and lacks spin–orbit coupling. A substrate or a dielectric would narrow the gap, and make donors and acceptors shallower. A carrier spreads over the cell if its mean weight on the outer half of the atoms is over 60% of that on all. A charge that is only such a carrier isn't counted, and a method that doesn't hold a charge has no value for its levels. A defect that is positive at mid-gap acts as a donor, and one that is negative as an acceptor, while a neutral one may still be a deep trap. There two charges are given where a level lies within 0.1 eV, and a neutral defect's spread carrier counts as given up. The screening length is 2π times the in-plane polarisability. One-electron levels are Kohn–Sham eigenvalues above that method's valence band, aligned by the far atoms with no charge correction. They're among the ten bands on either side of the last filled one, less those that spread over the cell. Without spin or spin–orbit coupling each holds two electrons. HSE06's solid reservoirs have r²SCAN+rVV10's cells, which are scaled to its own minimum unless they hold layers, chains or molecules. In a limit that is rich in one of the host's elements, the monolayer sets the other's, and no further compound is considered. A method in which the monolayer is unstable against its elements has no such limits. Heights count from the bent sheet, and nearest atoms are in Å from the defect's middle, with z along the normal. Moments are Hirshfeld's. A small v is a vacancy.", "notes": ["In HSE06 and r²SCAN+rVV10 neutral S_ad is metastable, since the same atoms are lower as another defect, which is described at the end. No barrier between them was calculated, and no other neutral value is of that form.", "At the charge +2, r²SCAN+rVV10 didn't hold a further hole at the defect.", "At the charge +1, r²SCAN+rVV10 didn't hold a further hole at the defect.", "In HSE06 the level to the charge -2 lies well inside the conduction band, and isn't listed.", "In the screened hybrid the charge -1 is stable over less than 0.15 eV, which is within the method's error."], "host_values": {"lattice_constants_Å": {"HSE06": [3.287], "r²SCAN+rVV10": [3.299], "rev-vdW-DF2": [3.304]}, "bonds_in_HSE06_Å": {"W–Se": [2.52]}, "band_gap_eV": {"HSE06": 2.08, "screened hybrid": 2.58, "r²SCAN+rVV10": 1.7, "rev-vdW-DF2": 1.6, "r²SCAN+rVV10 with spin–orbit coupling": 1.41, "G₀W₀ from r²SCAN, on HSE06's structure": 2.35}, "valence_band_from_the_vacuum_eV": {"HSE06": -5.47, "screened hybrid": -5.77, "r²SCAN+rVV10": -5.34, "rev-vdW-DF2": -5.31, "r²SCAN+rVV10 with spin–orbit coupling": -5.09}, "static_screening_length_in_r²SCAN+rVV10_Å": 44.1, "formation_energy_eV_per_formula_unit": {"HSE06": -1.94, "r²SCAN+rVV10": -1.62, "rev-vdW-DF2": -1.48}}, "formation_energy_when_neutral_eV": {"caution": "Some of these results are doubtful; see the notes after them.", "from α-S": {"HSE06": 1.49, "r²SCAN+rVV10": 1.44, "rev-vdW-DF2": 1.41}, "notes_on_the_results": {"caution": ["At the charge 0 the same atoms were 0.7 eV lower as another defect, in HSE06, which isn't counted."]}}, "energy_released_as_the_free_neutral_atom_joins_the_sheet_eV": {"HSE06": 1.34, "r²SCAN+rVV10": 1.63, "rev-vdW-DF2": 1.74}, "charge_with_the_Fermi_level_at_mid_gap": {"HSE06": "0", "screened hybrid": "0", "r²SCAN+rVV10": "0", "rev-vdW-DF2": "0"}, "charges_stable_within_the_gap": {"HSE06": [0], "screened hybrid": [0, -1]}, "charge_transition_levels": [{"transition": "(0/-1)", "caution": "Some of these results are doubtful; see the notes after them.", "from_the_vacuum_eV": {"HSE06": -3.14, "screened hybrid": -3.24, "r²SCAN+rVV10": -3.31, "rev-vdW-DF2": -3.47, "r²SCAN+rVV10 with spin–orbit coupling": -3.32}, "above_the_valence_band_eV": {"HSE06": 2.34, "screened hybrid": 2.53, "r²SCAN+rVV10": 2.04, "rev-vdW-DF2": 1.84, "r²SCAN+rVV10 with spin–orbit coupling": 1.77}, "below_the_conduction_band_eV": {"HSE06": -0.26, "screened hybrid": 0.05, "r²SCAN+rVV10": -0.33, "rev-vdW-DF2": -0.24, "r²SCAN+rVV10 with spin–orbit coupling": -0.36}, "notes_on_the_results": {"caution": ["At the charge -1 the carrier is lower when spread over the cell in r²SCAN+rVV10, where a higher state that holds it is counted. At the charge 0 the same atoms were 0.7 eV lower as another defect, in HSE06, which isn't counted."]}}], "agreement_of_the_methods": "HSE06, r²SCAN+rVV10 and rev-vdW-DF2 agree on the sign of the formation energy from the elements, and span 0.08 eV, or 5% of the largest. HSE06, screened hybrid, r²SCAN+rVV10 and rev-vdW-DF2 agree on its charge at mid-gap. From the vacuum, the 4 functionals' (0/-1) levels span 0.33 eV, or 16% of HSE06's gap.", "states": [{"charge": 0, "method": "HSE06", "net_spin_μB": 0, "structure": "One S lies 2.00 Å beyond the sheet's outer plane of atoms, in line with a site of Se along the normal, with 1 Se at 2.09 Å.", "Bader_charges_e": ["S -0.41"], "one_electron_levels_in_the_gap_eV": {"HSE06": [], "r²SCAN+rVV10 with spin–orbit coupling": []}, "nearest_atoms": ["S 0.00 0.00 3.65", "Se 0.00 0.00 1.56", "Se -1.65 2.85 1.66", "Se 1.65 2.85 1.66", "Se -3.29 0.00 1.66", "Se 3.29 0.00 1.66", "Se -1.64 -2.86 1.66", "Se 1.65 -2.86 1.66"]}, {"charge": -1, "method": "HSE06", "net_spin_μB": 1, "structure": "One S lies 2.21 Å beyond the sheet's outer plane of atoms, in line with a site of Se along the normal, with 1 Se at 2.16 Å.", "largest_moments_μB": ["S 0.21", "W 0.09", "W 0.08", "W 0.08", "Se 0.07", "Se 0.05"], "Bader_charges_e": ["S -0.55"], "one_electron_levels_in_the_gap_eV": {"HSE06": ["1.65: up, filled, 45% on W, 38% on Se, 17% on S", "0.12 (×2): down, filled, 59% on W, 26% on Se, 15% on S"], "r²SCAN+rVV10 with spin–orbit coupling": ["1.22: filled"]}, "charge_correction_eV": 0.88, "nearest_atoms": ["S 0.00 0.00 3.86", "Se 0.01 -0.01 1.70", "Se -1.64 2.83 1.66", "Se -3.27 0.00 1.66", "Se 1.65 2.83 1.66", "Se -1.63 -2.85 1.66", "Se 3.29 0.00 1.66", "Se 1.64 -2.85 1.66"]}], "lowest_neutral_shapes_of_the_search": [{"method": "r²SCAN+rVV10, roughly, in the small cell", "above_the_lowest_eV": 0.0, "net_spin_μB": 0, "structure": "One S lies 2.00 Å beyond the sheet's outer plane of atoms, in line with a site of Se along the normal, with 1 Se at 2.09 Å."}, {"method": "r²SCAN+rVV10, roughly, in the small cell", "above_the_lowest_eV": 1.67, "net_spin_μB": 0, "structure": "One Se lies 1.04 Å outwards and 1.06 Å sideways from a site of Se, with 1 S at 2.13 Å, 1 W at 2.74 Å and 2 Se at 2.86 Å. From it, that site's other neighbours are 2 W at 3.79 Å. One S lies 0.17 Å outwards and 0.87 Å sideways from a site of Se, with 1 Se at 2.13 Å and 2 W at 2.45 Å."}, {"method": "r²SCAN+rVV10, roughly, in the small cell", "above_the_lowest_eV": 1.94, "net_spin_μB": 0, "structure": "One S lies 0.92 Å beyond the sheet's outer plane of atoms, with 1 Se at 2.12 Å and 1 W at 2.57 Å. Of the host's atoms, these have drawn apart: Se–W from 2.53 to 3.45 Å."}], "the_same_neutral_atoms_as_another_defect": {"lower_by_eV": {"HSE06": 0.67, "r²SCAN+rVV10": 0.72}, "method": "HSE06", "net_spin_μB": 0, "structure": "One Se lies 1.90 Å outwards from a site of Se, with 1 S at 2.12 Å. From it, that site's other neighbours are 3 W at 4.05 Å. One S lies 0.23 Å inwards from a site of Se, with 1 Se at 2.12 Å and 3 W at 2.40 Å."}, "run_times": ["r²SCAN+rVV10 single point in our DFT code (48 atoms): 18 s on 4 vCPUs (AMD EPYC).", "r²SCAN+rVV10 rough relaxations of the search, up to eight in turn, in our DFT code, 13 runs (49 atoms): 56 to 3,056 s each on 4 vCPUs (AMD EPYC, Intel Xeon).", "relaxations with a learned potential, and not DFT (49 atoms): 2 s on one shared H100.", "relaxations with the learned potential PET-MAD, and not DFT (49 atoms): 93 s on 16 vCPUs (AMD EPYC).", "r²SCAN+rVV10 single point in our DFT code, 5 runs (108 to 109 atoms): 36 to 122 s each on 16 vCPUs (AMD EPYC, Intel Xeon).", "r²SCAN+rVV10 relaxation in our DFT code, 10 runs (109 atoms): 53 to 275 s each on 16 vCPUs (AMD EPYC).", "HSE06 single point in our DFT code (108 atoms): 14 s on one H200.", "HSE06 relaxation in our DFT code, 3 runs (109 atoms): 11 to 20 s each on one H200.", "HSE06 relaxation in our DFT code (109 atoms): 282 s on 16 vCPUs (AMD EPYC).", "r²SCAN+rVV10 search for a lower electronic state in our DFT code, 4 runs (109 atoms): 337 to 742 s each on 16 vCPUs (AMD EPYC, Intel Xeon).", "HSE06 search for a lower electronic state in our DFT code, 3 runs (109 atoms): 40 to 52 s each on one H200.", "HSE06 relaxation in our DFT code, 3 runs (109 atoms): 17 to 32 s each on one H100.", "screened hybrid single point in our DFT code (108 atoms): 24 s on one H100.", "screened hybrid single point with a search for a lower electronic state in our DFT code, 2 runs (109 atoms): 40 to 104 s each on one H200.", "rev-vdW-DF2 single point in our DFT code (108 atoms): 27 s on 16 vCPUs (AMD EPYC).", "rev-vdW-DF2 relaxation with a search for a lower electronic state in our DFT code, 3 runs (109 atoms): 75 to 178 s each on 16 vCPUs (AMD EPYC, Intel Xeon).", "r²SCAN+rVV10 spin–orbit single point in our DFT code (108 atoms): 14 s on one H100.", "r²SCAN+rVV10 spin–orbit single point with a search for a lower electronic state in our DFT code, 2 runs (109 atoms): 20 to 40 s each on one H200.", "HSE06 search for a lower electronic state in our DFT code (109 atoms): 76 s on one H100.", "screened hybrid single point with a search for a lower electronic state in our DFT code (109 atoms): 59 s on one H100.", "r²SCAN+rVV10 spin–orbit single point with a search for a lower electronic state in our DFT code (109 atoms): 29 s on one H100."]}